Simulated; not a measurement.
{"formula": "BaGeSb", "space_group": "P-6m2", "property": "relaxed structure and formation energy", "method": {"name": "r²SCAN+rVV10", "program": "dft"}, "notes": ["A learned potential took the relaxation's first steps, and DFT finished it. No distortion of lower symmetry was looked for, except any that an order of spins or orbitals brings, so the crystal may be unstable against one.", "The values with spin–orbit coupling rest on a further run, with no atom moved. All the others leave it out.", "The hull is built from a list of measured and predicted phases of these elements, in the same method. Most of those were relaxed by a learned potential and then loosely by DFT, which in a few left the potential's cell as it was.", "The states at the Fermi level are averaged over about 0.1 eV.", "The formation energy is relative to bcc Ba, diamond Ge and rhombohedral Sb.", "Our list of phases has no other structure of this formula, so none was compared."], "structure": {"cell": {"a": 4.859, "c": 4.785}, "sites": [["Ba", "1a", 0, 0, 0], ["Ge", "1d", "1/3", "2/3", 0.5], ["Sb", "1f", "2/3", "1/3", 0.5]], "relaxed_in": "r²SCAN+rVV10", "before_relaxation": {"source": "a calculated one from the Alexandria database", "space_group": "P-6m2", "cell": {"a": 4.916, "c": 4.85}, "sites": [["Ba", "1a", 0, 0, 0], ["Ge", "1d", "1/3", "2/3", 0.5], ["Sb", "1f", "2/3", "1/3", 0.5]]}}, "values": {"formation_energy_eV_per_atom": -0.682, "energy_above_hull_meV_per_atom": 137, "cohesive_energy_eV_per_atom": 3.71, "band_gap_eV": 0.0, "states_at_fermi_level_per_eV_per_atom": 0.43, "unenhanced_sommerfeld_coefficient_mJ_per_K2_per_mol_of_atoms": 1.0, "density_g_per_cm3": 5.63, "volume_Å3_per_atom": 32.61, "magnetic_order": "none", "formation_energy_with_spin_orbit_eV_per_atom": -0.683, "band_gap_with_spin_orbit_eV": 0.0, "states_at_fermi_level_with_spin_orbit_per_eV_per_atom": 0.43, "dimensions_of_bonding": 3, "is_polar": false, "nearest_neighbours_Å": {"Ge–Sb": 2.81, "Ba–Ge": 3.69}, "neighbours": {"Ba": "6 Ge at 3.69 Å and 6 Sb at 3.69 Å", "Ge": "3 Sb at 2.81 Å and 6 Ba at 3.69 Å", "Sb": "3 Ge at 2.81 Å and 6 Ba at 3.69 Å"}, "lowest_mixture_of_other_formulas": [{"formula": "Ba2GeSb2", "space_group": "P2_1/c", "share_of_atoms": 0.833, "formation_energy_eV_per_atom": -0.982, "structure_is_by_analogy": true}, {"formula": "Ge", "share_of_atoms": 0.167}], "energy_above_that_mixture_meV_per_atom": 137}, "notes_on_the_results": {"notes": ["No lower state came from starting with parallel or opposed spins."], "on_the_method": {"known_error": "On compounds with a large volume per atom in our tests, it missed measured formation enthalpies by 0.06 eV per atom and volumes by 1.7% on average. Its competing phases and elements may have used any of our builds. Put on one zero, their energies agreed within 0.13 meV per atom in nine of ten, but about one magnetic run in fifty ended in another state."}}, "run_times": {"relaxation_and_ground_state": ["The learned potential PET-MAD, first guess at the structure, which DFT may not use (3 atoms): 13 s on 4 vCPUs (AMD EPYC).", "r²SCAN+rVV10 single point, 7 runs: from 7 s (3 atoms, 8×8×8 k-mesh, light settings) to 24 s (6 atoms, 256 k-points, spin-polarised, light settings) on 4 vCPUs, summing to 87 s.", "r²SCAN+rVV10 relaxation (3 atoms, 8×8×8 k-mesh, 4 steps): 12 s on 4 vCPUs (AMD EPYC).", "r²SCAN+rVV10 relaxation (3 atoms, 14×14×14 k-mesh, 4 steps): 11 s on 16 vCPUs (AMD EPYC).", "r²SCAN+rVV10 single point with band energies (3 atoms, 8×8×8 k-mesh, bands at 200 k-points): 13 s on 4 vCPUs (AMD EPYC).", "r²SCAN+rVV10 single point with density of states (3 atoms, 12×12×12 k-mesh): 20 s on 4 vCPUs (AMD EPYC).", "r²SCAN+rVV10+SOC single point with density of states (3 atoms, 12×12×12 k-mesh): 27 s on 16 vCPUs (AMD EPYC).", "Together these used 20 vCPU-minutes."]}}